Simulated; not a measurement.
{"material": "amorphous Fe₇₈B₁₃Ta₉", "nominal_atomic_percent": {"B": 13.0, "Fe": 78.0, "Ta": 9.0}, "how_its_cells_were_made": "The learned potential PET-OMat-S 1.0 cooled 4 melts of about 100 atoms (starting temperature 3300 to 4200 K) at 91 to 110 K/ps, with its pressure corrected to DFT's, to 45% of their starting temperature, and then to 300 K in a few ps. VASP, in r²SCAN at one k-point, with collinear spin from a ferromagnetic start, then relaxed each glass's atoms and volume at 0 K. So fast a quench leaves more disorder than a real glass has, and the composition may really crystallise or unmix.", "cell": "Number 3 of 4. One cell's values scatter about the glass's.", "atoms_in_the_cell": {"B": 13, "Fe": 78, "Ta": 9}, "structure": {"method": "A learned potential's quench, relaxed in r²SCAN by VASP.", "cubic_cell_side_angstrom": 10.505, "positions_angstrom": {"B": [[1.59, 2.61, 5.63], [10.46, 4.15, 9.93], [9.33, 1.66, 7.3], [1.35, 5.45, 10.08], [0.06, 5.27, 5.84], [2.36, 0.64, 2.3], [3.63, 8.52, 1.09], [6.75, 3.74, 1.38], [6.54, 6.15, 6.88], [4.78, 2.68, 3.48], [2.83, 10.14, 6.92], [7.12, 8.65, 2.61], [0.68, 0.18, 9.74]], "Fe": [[2.11, 5.14, 5.88], [2.17, 9.25, 10.24], [7.32, 9.04, 9.11], [0.16, 5.2, 8.14], [6.06, 6.84, 3.11], [0.33, 9.9, 3.65], [3.06, 2.7, 2.12], [9.01, 4.44, 4.6], [8.26, 10.07, 3.91], [1.21, 7.35, 9.13], [9.43, 7.87, 8.09], [0.5, 1.98, 8.62], [5.3, 7.38, 5.73], [3.98, 6.71, 2.08], [9.59, 8.36, 2.38], [2.49, 9.19, 2.94], [2.61, 5.52, 8.34], [10.21, 2.24, 0.29], [8.54, 4.44, 0.46], [2.01, 3.48, 9.69], [6.7, 5.06, 5.04], [9.99, 8.72, 10.22], [4.12, 2.31, 10.03], [4.35, 0.76, 3.5], [0.76, 1.91, 2.51], [5.88, 0.45, 9.98], [3.97, 9.54, 5.21], [3.01, 7.38, 4.59], [10.43, 3.37, 6.58], [9.83, 5.72, 2.45], [8.04, 9.6, 0.87], [4.61, 4.61, 9.09], [8.27, 10.36, 6.75], [7.89, 2.83, 6.16], [6.64, 4.21, 7.54], [9.18, 0.78, 2.24], [5.14, 4.42, 2.62], [7.56, 5.04, 2.69], [6.39, 9.13, 4.73], [6.44, 3.42, 9.78], [8.84, 3.39, 8.63], [9.98, 6.28, 0.05], [2.81, 0.66, 8.69], [3.53, 1.34, 6.09], [8.68, 5.62, 6.71], [7.94, 7.04, 1.27], [2.35, 5.23, 3.04], [2.02, 1.04, 4.31], [3.99, 0.11, 1.08], [7.22, 1.55, 8.16], [6.25, 0.9, 5.38], [7.41, 8.01, 6.83], [3.16, 3.37, 4.54], [5.33, 3.11, 5.47], [3.31, 4.81, 0.7], [0.88, 4.26, 1.32], [0.79, 7.07, 6.75], [1.94, 1.38, 0.37], [0.52, 10.18, 1.27], [5.92, 5.6, 0.57], [0.86, 9.49, 7.98], [3.63, 6.94, 10.11], [4.35, 5.55, 4.41], [4.81, 8.84, 2.91], [5.37, 2.24, 1.49], [5.01, 2.3, 7.79], [4.51, 5.17, 6.72], [5.83, 8.26, 0.73], [5.42, 7.1, 8.42], [9.34, 3.29, 2.45], [9.67, 8.78, 5.69], [4.41, 9.14, 9.53], [9.14, 0.36, 9.09], [0.75, 3.86, 4.1], [0.96, 0.91, 6.62], [1.59, 9.19, 5.53], [2.73, 3.19, 7.4], [6.37, 0.09, 2.27]], "Ta": [[3.18, 7.91, 7.38], [5.4, 9.98, 7.32], [8.17, 7.15, 4.25], [7.12, 2.5, 3.48], [0.57, 6.94, 4.23], [7.7, 6.15, 9.12], [1.52, 7.18, 1.32], [9.74, 1.61, 4.81], [7.77, 1.81, 0.52]]}}, "density": {"method": "The volume that VASP's r²SCAN gave after the learned potential's quench.", "known_error": "Against 31 measured amorphous metals it was 3% high on average, and its root-mean-square error in a change was 9%.", "g_per_cm3": 8.77}}